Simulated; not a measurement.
{"formula": "Sr5In4Sn", "space_group": "P4/mmm", "property": "relaxed structure and formation energy", "method": {"name": "r²SCAN", "program": "dft", "known_error": "On alloys and other crystals with few anions or none in our tests, it missed measured formation enthalpies by 0.05 eV per atom and volumes by 1.5% on average. Its competing phases and elements may have used any of our builds. Put on one zero, their energies agreed within 0.13 meV per atom in nine of ten, but about one magnetic run in fifty ended in another state."}, "notes": ["A learned potential took the relaxation's first steps, and DFT finished it. No distortion of lower symmetry was looked for, except any that an order of spins or orbitals brings, so the crystal may be unstable against one.", "The values with spin–orbit coupling rest on a further run, with no atom moved. All the others leave it out.", "The hull is built from a list of measured and predicted phases of these elements, in the same method. Most of those were relaxed by a learned potential and then loosely by DFT, which in a few left the potential's cell as it was.", "The states at the Fermi level are averaged over about 0.1 eV.", "A label such as Sr1 counts that element's sites, in the structure's order.", "The formation energy is relative to fcc Sr (ferromagnetic in r²SCAN, unlike the real metal; the moments lower that metal by about 8 meV per Sr atom), tetragonal In and grey Sn.", "Our list of phases has no other structure of this formula, so none was compared.", "r²SCAN puts grey tin, the reference for Sn, about 0.1 eV per atom too far below white tin, the metal (against the real difference in Mehl et al., arXiv:2010.07168). So a metal's formation energy can be about 0.1 eV too high for each Sn atom, as our fit to measured intermetallics also finds, with a wide scatter. That changes its energy above the hull only where elemental Sn is a competing phase."], "structure": {"cell": {"a": 4.051, "c": 20.337}, "sites": [["Sr", "1a", 0, 0, 0], ["Sr", "2g", 0, 0, 0.1997], ["Sr", "2g", 0, 0, 0.4008], ["In", "2h", 0.5, 0.5, 0.1021], ["In", "2h", 0.5, 0.5, 0.2963], ["Sn", "1d", 0.5, 0.5, 0.5]], "relaxed_in": "r²SCAN", "before_relaxation": {"source": "a calculated one from the Alexandria database", "space_group": "P4/mmm", "cell": {"a": 4.076, "c": 20.279}, "sites": [["Sr", "1a", 0, 0, 0], ["Sr", "2g", 0, 0, 0.1996], ["Sr", "2g", 0, 0, 0.3997], ["In", "2h", 0.5, 0.5, 0.102], ["In", "2h", 0.5, 0.5, 0.2958], ["Sn", "1d", 0.5, 0.5, 0.5]]}}, "values": {"formation_energy_eV_per_atom": -0.563, "energy_above_hull_meV_per_atom": 75, "cohesive_energy_eV_per_atom": 2.75, "band_gap_eV": 0.0, "states_at_fermi_level_per_eV_per_atom": 0.51, "unenhanced_sommerfeld_coefficient_mJ_per_K2_per_mol_of_atoms": 1.19, "density_g_per_cm3": 5.06, "volume_Å3_per_atom": 33.37, "magnetic_order": "none", "formation_energy_with_spin_orbit_eV_per_atom": -0.568, "band_gap_with_spin_orbit_eV": 0.0, "states_at_fermi_level_with_spin_orbit_per_eV_per_atom": 0.5, "dimensions_of_bonding": 3, "is_polar": false, "nearest_neighbours_Å": {"Sr–In": 3.47, "Sr–Sn": 3.5}, "neighbours": {"Sr1": "8 In at 3.54 Å and 6 Sr (4 at 4.05 and 2 at 4.06 Å)", "Sr2": "8 In (4 at 3.47 and 4 at 3.48 Å) and 6 Sr (4 at 4.05, 1 at 4.06 and 1 at 4.09 Å)", "Sr3": "4 Sn at 3.50 Å, 4 In at 3.57 Å and 6 Sr (1 at 4.04, 4 at 4.05 and 1 at 4.09 Å)", "In1": "8 Sr (4 at 3.48 and 4 at 3.54 Å)", "In2": "8 Sr (4 at 3.47 and 4 at 3.57 Å)", "Sn": "8 Sr at 3.50 Å [cube]"}, "shortest_distances_of_other_pairs_Å": {"In–In": 3.95}, "lowest_mixture_of_other_formulas": [{"formula": "SrIn", "space_group": "Fdd2", "share_of_atoms": 0.4, "formation_energy_eV_per_atom": -0.564, "structure_is_from": "the Materials Project"}, {"formula": "SrIn2", "space_group": "P6_3/mmc", "share_of_atoms": 0.3, "formation_energy_eV_per_atom": -0.621, "structure_is_from": "the Materials Project"}, {"formula": "Sr2Sn", "space_group": "Pnma", "share_of_atoms": 0.3, "formation_energy_eV_per_atom": -0.753, "structure_is_from": "the Materials Project"}], "energy_above_that_mixture_meV_per_atom": 75}, "notes_on_the_results": {"notes": ["No moments survive from a start with parallel spins."]}, "run_times": {"relaxation_and_ground_state": ["The learned potential PET-MAD, first guess at the structure, which DFT may not use (10 atoms): 19 s on 4 vCPUs (AMD EPYC).", "r²SCAN single point, 4 runs (10 atoms): from 10 s (98 k-points, light settings) to 20 s (288 k-points) on 4 vCPUs (AMD EPYC), summing to 58 s.", "r²SCAN relaxation (10 atoms, 128 k-points, 5 steps): 11 s on 16 vCPUs (AMD EPYC).", "r²SCAN single point with band energies (10 atoms, 128 k-points, bands at 96 k-points): 18 s on 16 vCPUs (AMD EPYC).", "r²SCAN single point with density of states (10 atoms, 50 k-points, 400-point k-mesh for the density of states): 18 s on 4 vCPUs (AMD EPYC).", "r²SCAN+SOC single point with density of states (10 atoms, 50 k-points, 400-point k-mesh for the density of states): 21 s on 16 vCPUs (AMD EPYC).", "Together these used 20 vCPU-minutes."]}}